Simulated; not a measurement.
{"formula": "La3Ti2O7", "space_group": "Fmmm", "property": "plasma frequency and Fermi velocity", "method": {"name": "r²SCAN+U (U = 1.4 eV on Ti)", "program": "The DFT code and BoltzTraP2 26.3.1", "known_error": "In our tests on 28 metals, its plasma frequencies missed the measured ones by 13% in the median and were mostly too high, most of all in the magnets Fe and FeSn, at 1.7 and 2.6 times the measured."}, "notes": ["BoltzTraP2 interpolated the bands from 302 irreducible k-points. The sums over the Fermi surface are at 300 K, without spin–orbit coupling. The plasma frequency is Drude's, unscreened. All electrons are taken to have one mean free path λ, which isn't calculated. Correlations that make electrons heavier are left out.", "These figures depend on the U, and this method can leave a real Mott insulator metallic.", "These are the figures of the magnetic order that is given, and can change much with that order.", "The remaining notes are on the crystal's structure and ground state.", "r²SCAN+U can choose the wrong magnetic order, or give one to a crystal that really has none.", "A U can give moments to a compound with one d electron that really has none, as it does the metal SrVO₃, and VO₂, whose ions really pair.", "With a U, an order of the d orbitals can distort a crystal far more than it really does."], "caution": "The crystal's structure or ground state is in some doubt; see the notes after the results.", "structure": {"cell": {"a": 5.434, "b": 5.735, "c": 20.561}, "sites": [["La", "4a", 0, 0, 0], ["La", "8i", 0, 0, 0.1843], ["Ti", "8i", 0, 0, 0.4021], ["O", "4b", 0, 0, 0.5], ["O", "8i", 0, 0, 0.2973], ["O", "16j", 0.25, 0.25, 0.0977]], "relaxed_in": "r²SCAN+U (U = 1.4 eV on Ti)", "starting_structure": "a calculated one from the Alexandria database"}, "values": {"plasma_frequency_eV": 2.4, "rms_fermi_velocity_1e5_m_per_s": 3.91, "resistivity_times_mean_free_path_1e-16_ohm_m2": 34.3, "lowest_plasma_frequency_eV": 0.54, "highest_plasma_frequency_eV": 3.22, "resistivity_times_mean_free_path_along_best_axis_1e-16_ohm_m2": 20.3, "resistivity_times_mean_free_path_along_worst_axis_1e-16_ohm_m2": 396}, "ground_state": {"method": "r²SCAN+U", "program": "dft", "energy_above_hull_meV_per_atom": 104, "magnetic_order": "antiferromagnetic"}, "notes_on_the_results": {"notes": ["The plasma frequency is 3.22 eV along b, 2.58 along a and 0.54 along c, with a root mean square of 2.40. On their own k-mesh, these sums have 0.19 states per eV and atom at the Fermi level.", "The resistivity times λ is 20.3 × 10⁻¹⁶ Ω m² along b, 28.0 along a and 396 along c, with a harmonic mean of 34.3.", "The remaining notes are on the crystal's structure and ground state.", "The crystal's relaxation began in space group I4/mmm with 12 atoms in the primitive cell, and didn't keep that symmetry.", "The lowest calculated mixture of competing phases rests on the fitted energy of Ti, with which that metal's compounds are usually off by 0.1 eV for each of its atoms, and seldom by over 0.3. Alloys and other metal-rich compounds of Ti are left out in r²SCAN+U, and one of them might lower the mixture.", "The crystal comes out as a metal with its U, which suits insulators: a U favours moments, and an order of charges or orbitals that would open a gap can be missed."]}, "run_times": {"this_property": ["r²SCAN+U single point with band energies, 5 runs (24 atoms, 280 k-points, spin-polarised): from 47 s (bands at 50 k-points) to 99 s (bands at 320 k-points) on 16 vCPUs (AMD EPYC), summing to 6.3 min.", "BoltzTraP2, band interpolation and Boltzmann transport, 3 runs (24 atoms, 12 bands): from 3 s (50 irreducible k-points) to 4 s (302 irreducible k-points) on 4 vCPUs (Intel Xeon), summing to 10 s.", "Together these used 1.7 vCPU-hours."]}}